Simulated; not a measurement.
{"formula": "V2CrRh", "space_group": "P4/mmm", "property": "magnetic ground state among collinear orders", "method": {"name": "r²SCAN", "program": "dft", "known_error": "On metals of V to Ni other than oxides and halides in our tests, it told rightly whether a magnet has a net moment or is an antiferromagnet in 82 of 96, made strong magnets' net moments 14% too large on average, and gave moments to 13 of 22 that have no magnetic order. Its competing phases and elements may have used any of our builds. Put on one zero, their energies agreed within 0.13 meV per atom in nine of ten, but about one magnetic run in fifty ended in another state."}, "notes": ["The moments are spins alone, and a site's is that within a sphere whose radius is about 0.4 of its atom's shortest bond.", "The polarisation is averaged over about 0.1 eV.", "Moments that are too large can reverse the polarisation's sign, as they do in iron.", "r²SCAN puts the magnetic metals Cr, Fe and Co too low in energy beside many of their compounds, so one that has been made can seem unstable, most of all where that element is among its competing phases.", "In our tests r²SCAN made most magnetic metals' net moments too large, a few by over half. A weak moment can be several times too large, and even a large one may not be real."], "caution": "Some of these results are doubtful; see the notes after them.", "values": {"magnetic_order": "ferrimagnetic", "kind_of_order_is_decided_in_this_method": true, "net_moment_μB_per_formula_unit": 1.09, "magnetisation_T": 0.24, "site_moments_μB": {"V": 1.46, "Cr": -2.08}, "spin_polarisation_at_fermi_level_percent": 79, "list_of_orders": [{"order": "the ground state's order (spins opposed in all of the Cr–V pairs at 2.60 Å)", "energy_meV_per_magnetic_atom": -130}, {"order": "no moments", "energy_meV_per_magnetic_atom": 0}]}, "structure": {"cell": {"a": 4.266, "c": 2.96}, "sites": [["V", "2e", 0, 0.5, 0.5], ["Cr", "1a", 0, 0, 0], ["Rh", "1c", 0.5, 0.5, 0]], "relaxed_in": "r²SCAN", "starting_structure": "a calculated one from the Alexandria database"}, "ground_state": {"method": "r²SCAN", "program": "dft", "energy_above_hull_meV_per_atom": 72}, "notes_on_the_results": {"notes": ["By their coarse meshes of k-points, the list's energies can be several meV off.", "Spins are opposed in all of the Cr–V pairs at 2.60 Å and in none of the Cr–Cr pairs at 2.96 Å.", "This is the lowest state found from 22 collinear starts. The list's distances and energies, per V or Cr atom, are from rougher runs with fewer k-points, on one structure close to the final one. With the two compared states relaxed and with the full k-points, this state lies 94 meV per V or Cr atom below the state without moments."]}}